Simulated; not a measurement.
{"formula": "Bi2Ru2O7", "space_group": "Fd-3m", "property": "thermal expansion", "method": {"name": "harmonic phonons by finite displacements in r²SCAN", "program": "Our DFT code for the forces and phonopy 4.13 for the interpolation, with our own scripts for the force constants and sums", "known_error": "In our tests of r²SCAN, 11 of 136 crystals with a measured structure had an imaginary mode, and in 7 crystals whose lowest mode was at 20i to 73i cm⁻¹, VASP's lay within 9 cm⁻¹ of it."}, "notes": ["Its magnetic state has less symmetry than its space group, as has any distortion that comes with it, which can split modes, and where it makes two kinds of one named point, the softer is listed.", "The electrons are smeared by 0.15 eV, which weakens any anomaly that comes from the Fermi surface.", "The k-points can move a metal's low modes far: in our tests a denser mesh raised one by half in one metal, and made a large imaginary one real in another.", "The spectrum is that of this magnetic state, and weak moments that the real metal lacks could hide an instability.", "The vibrations are calculated without spin–orbit coupling, which can shift them with such heavy atoms.", "The remaining notes are on the crystal's structure and ground state.", "Without a U, r²SCAN can turn an insulating oxide or halide with moments into a metal.", "The magnetic orders were compared without spin–orbit coupling, which is strong on Ru, and can change which is lowest.", "r²SCAN can give a metal moments that are too large, or that the real one lacks, and can choose the wrong order."], "caution": "Some of these results are doubtful; see the notes after them.", "values": {"mean_linear_expansion_at_300_K_1e-6_per_K": null}, "structure": {"origin_choice": 2, "cell": {"a": 10.333}, "sites": [["Bi", "16c", 0, 0, 0], ["Ru", "16d", 0.5, 0.5, 0.5], ["O", "8a", 0.125, 0.125, 0.125], ["O", "48f", 0.4221, 0.125, 0.125]], "relaxed_in": "r²SCAN", "starting_structure": "a calculated one from the Materials Project"}, "ground_state": {"method": "r²SCAN", "program": "our DFT code", "energy_above_hull_meV_per_atom": 8, "magnetic_order": "antiferromagnetic"}, "notes_on_the_results": {"notes": ["No expansion was calculated, since the quasi-harmonic approximation needs every phonon to be real.", "The imaginary modes weren't calculated again with more k-points, although too few can make one where the bands are steep.", "There are imaginary modes at 4 of the 4 wavevectors that were calculated. The lowest calculated mode is 57i cm⁻¹ at L. It has 95% of its kinetic energy on Bi, and moves the atoms mostly across the wavevector. Bi moves furthest. So in r²SCAN the crystal would distort at 0 K, but that functional can invent such a mode in a magnetic metal. In our test it gave a stable ferromagnet (hcp Co) a mode of about 250i cm⁻¹ in two codes, where PBEsol has a real one at 266 cm⁻¹.", "The remaining notes are on the crystal's structure and ground state.", "One compound that might be among its lowest competing phases, Bi₁₅Ru₁₆O₅₅ (from the Materials Project, space group Cm, with 172 atoms in its primitive cell), went uncalculated, so the energy above the hull may be too low.", "In its magnetic order, a distortion shifts atoms by up to 0.01 Å, which is averaged out in the structure that is given."]}, "run_times": {"this_property": ["Our DFT code, r²SCAN single point, 50 runs (spin-polarised): from 25 s (22 atoms, 6×6×6 k-mesh) to 5.4 min (44 atoms, 108 k-points) on 16 vCPUs (AMD EPYC), summing to 2.8 h.", "phonopy, phonon spectrum and thermal properties from given force constants (22 atoms): 3 s on 4 vCPUs (AMD EPYC).", "phonopy, phonon density of states from given force constants (22 atoms): 2 s on 4 vCPUs (Intel Xeon).", "Together these used 44 vCPU-hours."]}}